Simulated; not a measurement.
{"material": "amorphous SiO₂/largely crystalline HfO₂ with an oxide layer of 50% V and 50% Zr", "family": "dipole layers between amorphous silica and largely crystalline hafnia", "design": {"dopant": "V", "codopant": "Zr", "share": 50}, "added_cations_1e14_per_cm2": {"V": 3.63, "Zr": 3.63}, "method": "Learned potentials made this structure. NEP89 quenched the two films, and PET-MAD relaxed them, and then, with every mass set to 25 u, melted the middle of the stack at 5000 K, held it at 3200 K for 4.5 ps, cooled it to 1400 K in 9 ps and then to 100 K, and relaxed it. r²SCAN at 500 eV (PAW, Γ point, dipole correction) then relaxed it for up to 12 steps, towards 0.12 eV/Å. Atoms tagged 0 stayed where the potentials put them, and those tagged 2 moved as one body. The undoped stacks' and crystalline oxides' values were calculated beforehand in the DFT code, with the same PAW files. A threshold shift is the vacuum step of a blank, which is the same stack with a layer of HfO₂, less this stack's.", "check_against_measurements": "This method missed its check: for six elements, differences between mean shifts were 0.32 V off, where 0.25 was allowed and predicting no change gives 0.44. That supports a large change's direction, and not its size. The other quantities are unchecked. No measured shift was compared for V. No measured shift was compared for Zr.", "limits": "There is no silicon channel, gate metal or fixed charge, and the layer was put at the interface by hand. The potentials have no explicit long-range electrostatics. PET-MAD's energies favour large dipoles more than r²SCAN's do, so it probably exaggerates differences between layers. The slab's free faces can set its gap. The melt's height is fixed by an assumed volume for each oxide, which the added thickness mostly repeats.", "note": "This is one small glass. Its step scatters from glass to glass by 0.6 to 1.2 V, depending on the layer, so only the mean of many is a prediction. A state's shares are as the DFT code divides it among the atoms, and another division would give other shares.", "zero_of_the_shifts": "The blank only adds HfO₂ to HfO₂, which should shift nothing, yet its vacuum step lies 0.26 ± 0.05 V from that of the stack with no layer, for an unknown cause. So the zero of these shifts is unsure by about that much, and those from the blank were mostly more negative than the measured ones. This layer's mean shift is negative from the blank and positive from the stack with no layer, so the calculation doesn't show which way it moves a threshold.", "threshold_shift_of_all_cells_V": {"mean": -0.211, "standard_error": 0.069, "cells": 127, "mean_from_the_stack_with_no_layer": 0.052}, "r2SCAN": {"vacuum_step_hafnia_less_silica_eV": -1.054, "slab_gap_eV": 2.311, "highest_filled_state_shares": {"O": 0.95, "Si": 0.0, "Hf": 0.05, "V": 0.0, "Zr": 0.0}, "lowest_empty_state_shares": {"O": 0.26, "Si": 0.0, "Hf": 0.02, "V": 0.7, "Zr": 0.02}, "threshold_shift_V": -0.623, "largest_force_left_eV_per_angstrom": 0.11, "dopants": {"V": {"effective_coordination_number": 3.77, "oxygen_bond_angstrom": 1.733, "share_of_its_oxygens_on_Si": 0.0, "share_of_its_oxygens_on_Hf": 0.64}, "Zr": {"effective_coordination_number": 5.08, "oxygen_bond_angstrom": 2.069, "share_of_its_oxygens_on_Si": 0.24, "share_of_its_oxygens_on_Hf": 0.65}}, "Si_O_Si_bridges": 46, "oxygens_on_one_Si": 4, "O_O_bonds": 0}, "structure_from_the_learned_potentials": {"cell_angstrom": [10.5, 10.5, 30.0], "elements": "O O O O Si O O Si Si Si O O Si O O O O Si Si O O O O O Si Si O Si O O O O O Si Si Si O Si Si Si Si O O O O O O Si O O O O O O O O O O Si Si Si O O Si O O Si O O O Si O O O Hf O O Hf O O O Hf O O Hf O Hf Hf O O O O Hf Hf Hf O O O Hf Hf O O O O O O O Hf Hf Hf Hf O O Hf Hf O O O O Hf O O Hf Hf O Hf O Hf O O O Hf O O O O O O Hf O O O O O O O O V O O O Zr O O O V O O O O V Zr O Zr O V O Zr O O", "tags": "01001011111001110110111010011010100000000111001001101010000100000110111021211212122221222112111221122222221111111222111112112112121212122222121111111111111111111111111111", "positions_angstrom": [[6.782, 2.084, 7.695], [9.478, 8.36, 10.751], [2.41, 1.189, 8.492], [6.141, 0.869, 5.455], [1.874, 6.778, 11.877], [6.708, 7.78, 6.724], [2.765, 5.474, 12.425], [9.105, 1.03, 12.085], [0.111, 5.139, 9.966], [7.075, 6.812, 12.403], [2.296, 2.934, 12.313], [4.824, 8.987, 5.576], [7.979, 6.825, 7.142], [4.768, 3.702, 13.006], [4.652, 6.307, 10.017], [1.185, 6.206, 10.538], [10.348, 5.186, 8.377], [2.377, 0.431, 9.909], [8.604, 7.176, 10.035], [9.706, 1.882, 8.098], [1.197, 1.146, 10.715], [2.022, 7.265, 16.583], [9.196, 5.727, 10.482], [5.014, 4.557, 7.892], [5.128, 0.042, 11.084], [10.426, 5.354, 6.762], [1.465, 5.712, 6.31], [0.948, 2.5, 11.556], [2.106, 9.378, 9.537], [2.702, 5.34, 8.588], [0.433, 3.679, 10.559], [10.083, 3.88, 6.205], [10.269, 2.058, 12.583], [9.359, 0.531, 8.932], [7.016, 2.098, 6.082], [4.957, 0.007, 6.184], [5.346, 5.989, 5.634], [6.513, 0.741, 8.552], [1.21, 9.049, 8.216], [5.143, 7.518, 6.243], [9.977, 2.309, 6.551], [7.183, 7.06, 10.783], [9.504, 10.019, 12.875], [1.406, 5.25, 14.766], [9.336, 6.486, 6.266], [7.905, 10.429, 8.571], [3.652, 0.612, 10.815], [2.366, 6.455, 7.461], [0.948, 1.643, 6.216], [5.174, 8.979, 10.614], [6.074, 0.932, 10.088], [7.331, 5.355, 7.331], [0.632, 7.624, 12.664], [8.602, 1.874, 5.742], [3.905, 3.879, 10.448], [1.222, 7.476, 8.006], [6.362, 3.542, 5.682], [3.753, 7.246, 7.107], [2.174, 0.802, 6.896], [4.616, 7.534, 11.127], [5.979, 4.816, 6.612], [10.334, 9.829, 8.491], [5.356, 10.391, 7.781], [4.13, 4.898, 9.209], [1.809, 9.721, 6.868], [3.073, 7.821, 11.601], [3.473, 4.018, 12.06], [3.577, 0.885, 6.076], [9.193, 0.827, 10.504], [3.959, 6.719, 15.253], [9.688, 8.389, 12.363], [8.545, 7.534, 8.462], [7.584, 5.488, 22.718], [4.146, 4.048, 18.757], [2.332, 6.607, 23.015], [2.29, 6.776, 20.894], [3.63, 9.329, 14.822], [9.334, 1.356, 23.016], [2.269, 4.022, 20.53], [7.582, 8.014, 22.526], [8.516, 4.165, 17.369], [4.082, 4.024, 24.115], [4.074, 2.767, 22.532], [5.833, 7.98, 24.478], [2.332, 1.359, 23.016], [6.422, 3.435, 15.235], [5.834, 6.606, 23.01], [4.082, 9.273, 24.113], [2.335, 5.173, 24.545], [2.489, 1.639, 16.913], [6.645, 6.242, 15.805], [0.579, 8.014, 22.529], [7.69, 8.004, 20.401], [2.492, 0.187, 18.827], [3.938, 2.818, 20.44], [5.836, 5.172, 24.538], [0.58, 2.765, 22.534], [7.311, 9.555, 19.074], [7.15, 7.658, 16.942], [5.834, 1.356, 23.015], [9.333, 2.729, 24.486], [2.33, 7.981, 24.484], [5.832, 10.42, 24.541], [2.334, 10.422, 24.542], [4.082, 0.242, 22.722], [7.582, 2.764, 22.53], [0.717, 1.188, 18.974], [9.303, 5.518, 18.592], [5.962, 0.676, 19.097], [0.6, 2.646, 20.457], [3.994, 8.048, 20.353], [3.812, 6.881, 18.785], [7.804, 1.618, 18.784], [0.582, 9.269, 24.113], [7.583, 9.269, 24.111], [9.334, 10.419, 24.543], [10.158, 4.104, 19.624], [0.155, 9.052, 18.313], [5.833, 7.275, 20.865], [4.106, 2.83, 17.036], [9.293, 6.702, 20.754], [7.583, 0.239, 22.724], [2.492, 5.469, 19.131], [5.625, 5.115, 14.553], [9.332, 7.978, 24.481], [0.525, 7.984, 20.351], [0.669, 6.553, 18.832], [7.584, 4.022, 24.111], [2.124, 9.221, 20.153], [9.332, 5.172, 24.54], [5.668, 1.64, 20.803], [0.583, 4.021, 24.118], [2.433, 1.488, 20.86], [5.832, 2.732, 24.483], [4.537, 9.719, 19.433], [0.583, 0.238, 22.723], [0.585, 5.486, 22.724], [2.332, 2.731, 24.488], [9.335, 6.605, 23.011], [4.074, 8.016, 22.528], [9.505, 1.452, 20.867], [4.082, 5.49, 22.723], [4.265, 1.48, 15.092], [3.981, 1.554, 18.846], [3.916, 4.326, 15.669], [7.586, 1.175, 15.051], [8.361, 7.677, 13.017], [0.374, 7.94, 16.976], [1.941, 4.693, 17.317], [7.714, 1.664, 12.53], [9.386, 0.985, 16.911], [7.772, 2.426, 16.828], [5.849, 1.859, 17.349], [5.414, 0.352, 12.632], [5.28, 8.482, 16.815], [3.742, 8.267, 16.1], [7.045, 5.396, 13.13], [7.636, 6.778, 18.738], [5.473, 7.239, 12.528], [9.482, 6.915, 16.921], [2.861, 0.5, 15.541], [9.32, 0.331, 19.155], [1.53, 0.623, 14.654], [9.195, 10.418, 15.278], [2.793, 9.678, 17.064], [2.49, 5.51, 15.874], [0.162, 8.909, 15.645], [6.114, 1.861, 13.748], [9.412, 9.258, 20.528], [8.012, 9.084, 15.929]]}, "structure_after_r2SCAN": {"cell_angstrom": [10.5, 10.5, 30.0], "elements": "O O O O Si O O Si Si Si O O Si O O O O Si Si O O O O O Si Si O Si O O O O O Si Si Si O Si Si Si Si O O O O O O Si O O O O O O O O O O Si Si Si O O Si O O Si O O O Si O O O Hf O O Hf O O O Hf O O Hf O Hf Hf O O O O Hf Hf Hf O O O Hf Hf O O O O O O O Hf Hf Hf Hf O O Hf Hf O O O O Hf O O Hf Hf O Hf O Hf O O O Hf O O O O O O Hf O O O O O O O O V O O O Zr O O O V O O O O V Zr O Zr O V O Zr O O", "tags": "01001011111001110110111010011010100000000111001001101010000100000110111021211212122221222112111221122222221111111222111112112112121212122222121111111111111111111111111111", "positions_angstrom": [[6.782, 2.084, 7.695], [9.507, 8.3, 10.728], [2.41, 1.189, 8.492], [6.141, 0.869, 5.455], [1.902, 6.719, 11.847], [6.708, 7.78, 6.724], [2.83, 5.439, 12.386], [9.118, 0.985, 12.085], [0.087, 5.088, 9.964], [7.022, 6.831, 12.42], [2.278, 2.914, 12.287], [4.824, 8.987, 5.576], [7.979, 6.825, 7.142], [4.767, 3.562, 12.952], [4.671, 6.28, 10.002], [1.177, 6.129, 10.541], [10.348, 5.186, 8.377], [2.381, 0.42, 9.905], [8.599, 7.133, 10.028], [9.706, 1.882, 8.098], [1.194, 1.11, 10.717], [1.912, 6.924, 16.33], [9.172, 5.676, 10.471], [5.014, 4.557, 7.892], [5.119, -0.026, 11.0], [10.426, 5.354, 6.762], [1.465, 5.712, 6.31], [0.93, 2.464, 11.549], [2.115, 9.371, 9.527], [2.702, 5.34, 8.588], [0.392, 3.618, 10.535], [10.083, 3.88, 6.205], [10.267, 2.02, 12.587], [9.359, 0.531, 8.932], [7.016, 2.098, 6.082], [4.957, 0.007, 6.184], [5.346, 5.989, 5.634], [6.513, 0.741, 8.552], [1.21, 9.049, 8.216], [5.143, 7.518, 6.243], [9.977, 2.309, 6.551], [7.19, 7.032, 10.794], [9.509, 9.947, 12.843], [1.344, 4.823, 14.576], [9.336, 6.486, 6.266], [7.905, 10.429, 8.571], [3.658, 0.61, 10.81], [2.366, 6.455, 7.461], [0.948, 1.643, 6.216], [5.126, 8.951, 10.426], [6.067, 0.933, 10.08], [7.331, 5.355, 7.331], [0.656, 7.552, 12.648], [8.602, 1.874, 5.742], [3.907, 3.845, 10.416], [1.222, 7.476, 8.006], [6.362, 3.542, 5.682], [3.753, 7.246, 7.107], [2.174, 0.802, 6.896], [4.61, 7.543, 11.062], [5.979, 4.816, 6.612], [10.334, 9.829, 8.491], [5.356, 10.391, 7.781], [4.13, 4.898, 9.209], [1.809, 9.721, 6.868], [3.059, 7.79, 11.526], [3.485, 3.959, 12.022], [3.577, 0.885, 6.076], [9.203, 0.802, 10.506], [3.891, 6.33, 15.118], [9.721, 8.312, 12.329], [8.545, 7.534, 8.462], [7.521, 4.976, 22.556], [4.004, 3.552, 18.584], [2.269, 6.095, 22.853], [2.207, 6.278, 20.741], [3.662, 8.974, 14.612], [9.271, 0.844, 22.854], [2.246, 3.524, 20.436], [7.519, 7.502, 22.364], [8.532, 3.694, 17.248], [4.019, 3.511, 23.953], [4.011, 2.255, 22.37], [5.77, 7.468, 24.316], [2.269, 0.846, 22.854], [6.328, 3.127, 15.241], [5.771, 6.094, 22.848], [4.019, 8.76, 23.951], [2.272, 4.661, 24.383], [2.413, 1.303, 16.611], [6.482, 5.852, 16.014], [0.516, 7.502, 22.367], [7.626, 7.476, 20.259], [2.39, -0.33, 18.688], [3.873, 2.294, 20.26], [5.772, 4.66, 24.376], [0.517, 2.252, 22.372], [7.134, 8.899, 18.782], [6.986, 7.369, 17.035], [5.77, 0.844, 22.853], [9.27, 2.216, 24.324], [2.267, 7.468, 24.322], [5.769, 9.908, 24.379], [2.27, 9.91, 24.38], [4.019, -0.271, 22.561], [7.519, 2.252, 22.369], [0.674, 0.789, 18.773], [9.298, 5.087, 18.407], [5.847, 0.145, 18.897], [0.567, 2.194, 20.301], [3.915, 7.531, 20.198], [3.708, 6.358, 18.644], [7.718, 1.046, 18.655], [0.519, 8.757, 23.952], [7.52, 8.756, 23.95], [9.27, 9.907, 24.381], [10.251, 3.721, 19.449], [0.212, 8.708, 18.148], [5.756, 6.769, 20.703], [4.078, 2.387, 16.835], [9.259, 6.225, 20.635], [7.52, -0.273, 22.562], [2.371, 4.969, 19.011], [5.554, 4.874, 14.617], [9.269, 7.465, 24.319], [0.458, 7.524, 20.216], [0.62, 6.186, 18.661], [7.521, 3.51, 23.949], [2.061, 8.745, 20.052], [9.269, 4.659, 24.378], [5.584, 1.088, 20.614], [0.52, 3.508, 23.956], [2.367, 0.978, 20.685], [5.769, 2.219, 24.321], [4.411, 9.21, 19.262], [0.52, -0.275, 22.561], [0.522, 4.974, 22.563], [2.268, 2.219, 24.326], [9.272, 6.093, 22.85], [4.011, 7.504, 22.367], [9.478, 0.98, 20.687], [4.019, 4.978, 22.562], [4.309, 1.138, 14.945], [3.879, 1.048, 18.625], [3.812, 3.955, 15.584], [7.443, 0.828, 14.96], [8.375, 7.646, 13.007], [0.302, 7.598, 16.794], [1.745, 4.377, 17.146], [7.718, 1.584, 12.529], [9.279, 0.506, 16.753], [7.709, 1.986, 16.736], [5.799, 1.401, 17.234], [5.455, 0.131, 12.553], [5.109, 8.125, 16.727], [3.64, 7.93, 15.9], [6.904, 5.449, 13.208], [7.6, 6.223, 18.662], [5.465, 7.37, 12.464], [9.398, 6.606, 16.816], [2.863, 0.153, 15.303], [9.316, -0.121, 18.973], [1.676, 0.279, 14.26], [8.945, 9.954, 15.126], [2.694, 9.32, 16.83], [2.383, 5.123, 15.72], [0.025, 8.598, 15.483], [6.052, 1.666, 13.673], [9.305, 8.774, 20.294], [7.774, 8.638, 15.785]]}, "run_times": ["melt and quench of 2 cells with the learned potential PET-MAD, 64 runs (170 atoms): 2,926 to 6,431 s each on 4 vCPUs (AMD EPYC, Intel Xeon).", "r²SCAN relaxation, 128 runs (170 atoms): 110 to 1,240 s each on 16 vCPUs (AMD EPYC, Intel Xeon).", "HSE06 single point, 3 runs (170 atoms): 637 to 2,384 s each on 16 vCPUs (AMD EPYC, Intel Xeon)."]}